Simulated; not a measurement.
{"formula": "RbCuAsCl6", "space_group": "C2", "property": "refractive index and optical absorption", "method": {"name": "r²SCAN+rVV10 by independent particles, moved to HSE06's gap, without excitons, local fields, phonons or spin–orbit coupling", "program": "dft", "known_error": "We have no test on magnets, and in our tests on 54 other crystals with direct gaps over 1.2 eV, it missed the refractive index measured below the gap by 3% on average."}, "notes": ["The onsets share the error of HSE06's gap. In our tests on 44 magnetic insulators of 3d metals, HSE06 missed the measured gap, mostly an edge of absorption, by 0.7 eV on average, and was usually too wide.", "Coordinates of k are in the reciprocal axes of the conventional cell.", "The remaining notes are on the crystal's structure and ground state.", "r²SCAN binds monovalent Cu in halides too weakly against divalent Cu and the metal, by 0.3 to 0.5 eV for each Cu atom in our tests against measurement. So it makes the real CuCl, CuBr and CuI unstable, and halides with less Cu too stable.", "Without a U, the gap in r²SCAN+rVV10 of a compound with moments on an open d shell can be several times too narrow.", "r²SCAN+rVV10 can choose the wrong magnetic order, or give one to a crystal that really has none."], "caution": "Some of these results are doubtful; see the notes after them.", "structure": {"cell": {"a": 6.545, "b": 11.182, "c": 6.98, "beta": 90.59}, "sites": [["Rb", "2a", 0, 0, 0], ["Cu", "2b", 0, 0.3201, 0.5], ["As", "2b", 0, 0.6705, 0.5], ["Cl", "4c", 0.1424, 0.5216, 0.3135], ["Cl", "4c", 0.2, 0.2037, 0.2765], ["Cl", "4c", 0.2349, 0.8275, 0.2964]], "relaxed_in": "r²SCAN+rVV10", "starting_structure": "a calculated one from the Alexandria database"}, "values": {"refractive_index_at_long_wavelengths": 1.89, "electronic_permittivity": 3.56, "refractive_index_at_589_nm": 1.99, "refractive_index_at_589_nm_by_polarisation": {"along b": 1.95, "at 5° from c": 1.95, "nearly perpendicular to the bc plane": 2.06}, "birefringence_at_long_wavelengths": 0.092, "birefringence_at_589_nm": 0.115, "abbe_number": null, "onset_of_direct_absorption_at_1_per_μm_eV": 2.21, "onset_above_band_gap_eV": 0.03, "onset_of_direct_absorption_at_10_per_μm_eV": 4.81, "direct_absorption_at_589_nm_per_μm": 0, "efficiency_of_an_ideal_solar_cell_0.5_μm_thick_by_direct_absorption_percent": 11.0}, "ground_state": {"method": "r²SCAN+rVV10", "program": "dft", "energy_above_hull_meV_per_atom": 86, "magnetic_order": "ferromagnetic", "kind_of_order_is_decided_in_this_method": false}, "notes_on_the_results": {"notes": ["Every transition is moved up by 1.24 eV, which makes the least direct gap 2.20 eV, as in HSE06. That is also its band gap, to within 0.02 eV.", "The transition across r²SCAN+rVV10's least direct gap, at a point near k = (0.44, 0.02, 0.44), is forbidden or nearly so: its Kane energy 2|p|²/m is under 0.01 eV. No transition at that point up to 3.0 eV higher has a mean Kane energy of 1 eV.", "Some polarisation reaches 1 per μm at 2.20 eV, and at 2.36 eV all of them do, a spread of 0.16 eV. The first polarisation lies at 29° from a and the last at 37° from c, 82° apart.", "Up to 9 eV, the mean ε₂, smoothed by 0.1 eV, has 6 peaks, of which the lowest in energy and the most prominent are 0.31 at 2.4 eV, 6.5 at 5.6 eV, 4.2 at 6.9 eV and 2.3 at 8.1 eV.", "The mean index doesn't rise from 656 nm to 486, where it is 1.95 and 1.95, so it has no Abbe number.", "Sunlight (AM1.5G) offers 11.0 mA/cm² above the band gap of 2.18 eV, of which a film 500 nm thick on a mirror, with no reflection at its front, absorbs 6.4. With only the radiative loss of a perfect absorber with that gap, a film's efficiency would be 11.0%. That is as uncertain as the absorption near the edge.", "The shift exceeds the gap that it corrects, so the strength of the absorption near the edge is uncertain. Where that absorption is strong, the index is uncertain too, even at long wavelengths. In a magnet one shift for all transitions is crude, and those within an ion's own shell, which colour many such crystals, are missing. Local fields, which are strong in a molecule or a molecular ion, would lower the index most along its bonds, and can halve the birefringence.", "The remaining notes are on the crystal's structure and ground state.", "The crystal's relaxation moved far from the starting structure.", "The magnetic order is undecided, since the lowest states are too close to rank with confidence."]}, "run_times": {"this_property": ["HSE06 single point with band energies (9 atoms, 32 k-points, bands at 5 k-points, spin-polarised): 2.0 min on 16 vCPUs (Intel Xeon).", "r²SCAN+rVV10 single point with independent-particle optics (9 atoms, 192 k-points, 96-point k-mesh for the optics, 89 bands, k·p interpolation between the k-points, spin-polarised): 25 s on 16 vCPUs (AMD EPYC).", "r²SCAN+rVV10 single point with independent-particle optics (9 atoms, 192 k-points, 1 k-point for the optics, 15 empty bands, spin-polarised): 37 s on 16 vCPUs (AMD EPYC).", "Together these used 49 vCPU-minutes."]}}